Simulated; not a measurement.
{"formula": "Ca2ZnPuO6", "space_group": "P2_1/c", "property": "orbital make-up of the electronic states", "method": {"name": "r²SCAN+U (U = 1 eV on Pu), with Löwdin's projections of the states", "program": "dft", "known_error": "We haven't tested it with a U on an f shell, and without a U another choice of orbitals often changes a share by 10 to 60% of itself, and typically moves a centre by 0.1 eV, or by 0.3 for an early metal's d and 0.7 for a metal's p."}, "notes": ["The DFT code projects the states on free atoms' orbitals, made orthogonal by Löwdin's method, and our own script averages over energy, so counts and shares are approximate.", "A shell's centre is the mean energy of the middle 80% of its filled states, over all its element's atoms, and its marks are the means around their 10% and 90% points. Its count includes its share of the bonds, so a formally empty shell has one too.", "What a shell has below the lowest energy that is counted, as in the 2s bands of N, O and F, is left out, so its count can be short.", "In our tests against measurement (in arXiv:1505.05245 and arXiv:2007.11150), r²SCAN put the d states of Zn and Cd 1.6 to 3.2 eV too high.", "Energies are from the valence-band top, and states are counted down to −12 eV, or −17 for Zn 3d. A shell may have gaps between its marks, so its centre is a mean and needn't be a level. Weight in a distant band can pull a mark far out, and the centre too.", "The U lowers the filled states of the shell that it acts on and raises the empty ones, so these figures depend on its size.", "In reality the 5f states of Pu are much changed by spin–orbit coupling and by correlation, which are left out, so their figures are only a rough guide.", "The shares of the highest filled and the lowest empty state are means over any states that are degenerate with them. Those within 0.3 eV can differ, since a flatter band nearby can outweigh that state.", "The rest of the states lies in shells that aren't named, such as most elements' outer s, or in no orbital, as between the atoms. Most metals' empty p shells aren't projected on, so their neighbours' counts and shares take in part of that weight.", "The empty d shell of Ca is projected on for the shares, and not for the counts.", "The d shells of Ca and Pu are wide enough to take in part of the neighbours' states, so their weight in the filled states can be too high.", "The remaining notes are on the crystal's structure and ground state.", "With spin–orbit coupling a gap in r²SCAN+U is usually too narrow, so it needn't be nearer the real one than the gap without.", "r²SCAN+U can choose the wrong magnetic order, or give one to a crystal that really has none."], "caution": "The crystal's structure or ground state is in some doubt; see the notes after the results.", "values": {"filled_shells": {"Zn 3d": {"electrons_per_atom": 9.9, "centre_eV": -5.03, "lower_mark_eV": -5.6, "upper_mark_eV": -2.8}, "Pu 6d": {"electrons_per_atom": 1.7, "centre_eV": -3.83, "lower_mark_eV": -5.3, "upper_mark_eV": -2.6}, "Pu 5f": {"electrons_per_atom": 4.7, "centre_eV": -2.11, "lower_mark_eV": -3.7, "upper_mark_eV": -0.4}, "O 2p": {"electrons_per_atom": 4.9, "centre_eV": -2.69, "lower_mark_eV": -4.8, "upper_mark_eV": -1.2}}, "shares_within_0.3_eV_of_the_valence_band_top_percent": {"Pu 5f": 53, "O 2p": 40, "Ca 3d": 2, "Zn 3d": 1, "the rest": 3}, "shares_within_0.3_eV_of_the_conduction_band_bottom_percent": {"Pu 5f": 79, "O 2p": 17, "Ca 3d": 1, "the rest": 3}, "shares_of_the_highest_filled_state_percent": {"Pu 5f": 50, "O 2p": 44, "Ca 3d": 2, "Zn 3d": 1, "the rest": 2}, "shares_of_the_lowest_empty_state_percent": {"Pu 5f": 81, "O 2p": 13, "Ca 3d": 2, "the rest": 4}}, "structure": {"cell": {"a": 5.557, "b": 5.707, "c": 9.617, "beta": 123.81}, "sites": [["Ca", "4e", 0.222, 0.0554, 0.7441], ["Zn", "2a", 0, 0, 0], ["Pu", "2d", 0.5, 0, 0.5], ["O", "4e", 0.1471, 0.2014, 0.4478], ["O", "4e", 0.2355, 0.7067, 0.4374], ["O", "4e", 0.3717, 0.043, 0.2587]], "relaxed_in": "r²SCAN+U (U = 1 eV on Pu)", "starting_structure": "a calculated one from the Alexandria database"}, "ground_state": {"method": "r²SCAN+U", "program": "dft", "energy_above_hull_meV_per_atom": 55, "magnetic_order": "antiferromagnetic"}, "notes_on_the_results": {"notes": ["The remaining notes are on the crystal's structure and ground state.", "The ground state's moments on plutonium are the spins alone, without the orbital moments that spin–orbit coupling brings. The real moments on plutonium, and their order, may be quite different, or they may vanish.", "The electrons with a U may settle in several states, and this is the lowest that a search found in this cell.", "The ground state's band edges weren't searched for again with spin–orbit coupling, so its gap with that may be too wide."]}, "run_times": {"this_property": ["r²SCAN+U single point with density of states, 2 runs (40 atoms, 45 k-points, 360-point k-mesh for the density of states, spin-polarised): 92 s to 1.8 min each on 16 vCPUs (AMD EPYC).", "Of these, the runs added for the analysis of the shells (methods run: r²SCAN+U) used 25 vCPU-minutes.", "Of these, the runs added for the analysis of the band edges (methods run: r²SCAN+U) used 28 vCPU-minutes.", "A calculation may also rest on runs that weren't added for it."]}}